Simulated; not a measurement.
{"formula": "Ag4TeO5", "space_group": "I4/m", "property": "Seebeck coefficient against doping and temperature", "of": {"carriers": "electrons"}, "method": {"name": "Boltzmann equation at a constant relaxation time, on r²SCAN's bands with spin–orbit coupling", "program": "The DFT code and BoltzTraP2 26.3.1", "known_error": "In our tests on six undoped semimetals at 300 K, it had the wrong sign in four, and missed the measured coefficients by 9 to 177 μV/K. In later tests with the DFT code on ScAs and WSi₂, whose bands overlap by over 1 eV, it had the right signs, and missed their small coefficients by up to 7 μV/K. In our tests on 18 doped crystals with gaps under 1 eV in r²SCAN, it missed 76 measured coefficients by 24 μV/K in the median, and nine in ten by under 100."}, "notes": ["BoltzTraP2 interpolated the bands from 136 k-points that symmetry leaves distinct, and misses further points near the edges by about 2 meV.", "The undoped values hang on the gap, and the coefficient above all on the assumption that electrons and holes have the same relaxation time.", "Each mass is that of one parabolic band with as many electrons and the same conductivity or Seebeck coefficient. Those are of the electrons alone, and count the undoped crystal's own among them.", "The values without an axis are for grains of all orientations side by side.", "While one sign of carrier conducts, the coefficient depends on how the relaxation time changes with energy, and not on its length. The second set of values has scattering in proportion to the density of states, which in doped crystals missed measurements by more, nearly always falling short, and sometimes had the wrong sign.", "Doping only moves the Fermi level in the static crystal's bands, which is crude at 10²¹ per cm³. Phonon drag and polarons are left out, and whether the crystal can be so doped or so heated isn't calculated.", "The remaining notes are on the crystal's structure and ground state.", "r²SCAN puts Cu's and Ag's filled d levels too high, so such a compound's gap is typically 0.8 to 1.5 eV too narrow, and can close."], "caution": "Some of these results are doubtful; see the notes after them.", "values": {"net_doping_per_cm3": [1e+18, 1e+19, 1e+20, 1e+21], "seebeck_coefficient_microvolt_per_K": {"300 K": [-187, -185, -68, null], "600 K": [-122, -128, -119, null], "900 K": [-110, -112, -120, null]}, "seebeck_coefficient_with_scattering_by_density_of_states_microvolt_per_K": {"300 K": [-212, -140, -31, null], "600 K": [-129, -122, -69, null], "900 K": [-103, -101, -84, null]}, "seebeck_coefficient_by_axis_microvolt_per_K": {"a": {"300 K": [-195, -197, -78, null], "600 K": [-127, -136, -134, null], "900 K": [-119, -122, -133, null]}, "c": {"300 K": [-181, -176, -58, null], "600 K": [-117, -121, -103, null], "900 K": [-100, -101, -105, null]}}, "conductivity_over_relaxation_time_1e18_per_ohm_m_s": {"300 K": [0.28, 0.68, 4.9, null], "600 K": [2.1, 2.3, 4.9, null], "900 K": [5.2, 5.3, 6.9, null]}, "conductivity_over_relaxation_time_by_axis_1e18_per_ohm_m_s": {"a": {"300 K": [0.17, 0.41, 3.5, null], "600 K": [1.5, 1.6, 3.7, null], "900 K": [4.2, 4.3, 5.6, null]}, "c": {"300 K": [0.5, 1.2, 7.7, null], "600 K": [3.3, 3.6, 7.3, null], "900 K": [7.3, 7.5, 9.4, null]}}, "undoped_seebeck_coefficient_microvolt_per_K": {"300 K": -172, "600 K": -121, "900 K": -110}, "undoped_seebeck_coefficient_with_scattering_by_density_of_states_microvolt_per_K": {"300 K": -221, "600 K": -129, "900 K": -103}, "undoped_seebeck_coefficient_by_axis_microvolt_per_K": {"a": {"300 K": -179, "600 K": -126, "900 K": -119}, "c": {"300 K": -167, "600 K": -116, "900 K": -100}}, "undoped_conductivity_over_relaxation_time_1e18_per_ohm_m_s": {"300 K": 0.25, "600 K": 2.1, "900 K": 5.2}, "undoped_conductivity_over_relaxation_time_by_axis_1e18_per_ohm_m_s": {"a": {"300 K": 0.15, "600 K": 1.5, "900 K": 4.2}, "c": {"300 K": 0.45, "600 K": 3.3, "900 K": 7.3}}, "undoped_carriers_of_each_sign_per_cm3": {"300 K": 3.3e+18, "600 K": 3.6e+19, "900 K": 1.1e+20}, "fermi_level_above_the_conduction_band_bottom_eV": {"300 K": [-0.01, 0.02, 0.15, null], "600 K": [0.04, 0.05, 0.13, null], "900 K": [0.1, 0.11, 0.15, null]}, "conductivity_mass_in_electron_masses": {"300 K": [0.44, 0.45, 0.57, null], "600 K": [0.55, 0.56, 0.61, null], "900 K": [0.66, 0.66, 0.69, null]}, "seebeck_mass_in_electron_masses": {"300 K": [0.44, 0.45, 0.5, null], "600 K": [0.5, 0.5, 0.53, null], "900 K": [0.56, 0.57, 0.58, null]}, "highest_power_factor_over_relaxation_time_1e10_W_per_m_K2_s": {"300 K": 2.7, "600 K": 7.2, "900 K": 14}, "doping_at_that_power_factor_per_cm3": {"300 K": 3e+19, "600 K": 2e+20, "900 K": 5e+20}, "seebeck_coefficient_at_that_power_factor_microvolt_per_K": {"300 K": -128, "600 K": -97, "900 K": -91}, "with_a_coefficient_of_at_least_100_microvolt_per_K": {"highest_power_factor_over_relaxation_time_1e10_W_per_m_K2_s": {"600 K": 7.2, "900 K": 14}, "doping_at_that_power_factor_per_cm3": {"600 K": 2e+20, "900 K": 4e+20}, "seebeck_coefficient_at_that_power_factor_microvolt_per_K": {"600 K": -101, "900 K": -100}}, "gap_of_these_bands_eV": 0.11}, "structure": {"cell": {"a": 8.395, "c": 3.901}, "sites": [["Ag", "8h", 0.142, 0.3822, 0], ["Te", "2a", 0, 0, 0], ["O", "2b", 0, 0, 0.5], ["O", "8h", 0.0848, 0.7866, 0]], "relaxed_in": "r²SCAN", "starting_structure": "a calculated one from the Alexandria database"}, "ground_state": {"method": "r²SCAN", "program": "dft", "energy_above_hull_meV_per_atom": 18, "magnetic_order": "none"}, "notes_on_the_results": {"notes": ["The undoped crystal's own electrons and holes change the coefficient by 10 μV/K or more up to 10¹⁹ per cm³ at 300 K, up to 10¹⁹ at 600 K and up to 10²⁰ at 900 K, and the second set's often at heavier doping and lower temperature too. Those values hang on the gap, and on giving electrons and holes the same relaxation time. r²SCAN usually makes a gap too narrow. HSE06 gives these bands a gap of 0.86 eV.", "The bands have a gap of 0.11 eV, against a gap of 0.12 eV without spin–orbit coupling. A narrow gap or an overlap can change much with the method, and these results with it.", "Within 0.3 eV of their bottom, the conduction bands have minima at Γ (one valley).", "A null Seebeck coefficient at one doping is where the Fermi level would lie over 0.5 eV beyond the gap, which wasn't calculated.", "The highest power factor is sought among the dopings of 10¹⁷ to 10²¹ per cm³ that give the coefficient the carriers' own sign, and leave the Fermi level within 0.5 eV of the gap. At 600 and 900 K its coefficient is under 100 μV/K in size, so the carriers' own conduction of heat would leave a poor thermoelectric.", "The remaining notes are on the crystal's structure and ground state.", "Another structure of this formula, one from the Materials Project in space group C2/c, lies 8 meV per atom below the crystal."]}, "run_times": {"this_property": ["r²SCAN+SOC single point with band energies, 3 runs (10 atoms, 160 k-points): from 9 s (bands at 19 k-points) to 18 s (bands at 107 k-points) on 16 vCPUs (AMD EPYC), summing to 38 s.", "BoltzTraP2, band interpolation and Boltzmann transport (10 atoms, 8 bands, 136 irreducible k-points): 7 s on 4 vCPUs (AMD EPYC).", "BoltzTraP2, band interpolation and search for valleys (10 atoms, 8 bands, 136 irreducible k-points): 5 s on 4 vCPUs (AMD EPYC).", "Together these used 11 vCPU-minutes."]}}